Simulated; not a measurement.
{"formula": "As3Se4", "space_group": "R-3m", "property": "shifts of the vibrations at Γ with pressure", "method": {"name": "harmonic modes at Γ, from force constants by displacements in r²SCAN+rVV10, in cells with 2% less and more volume, with the shape and atoms relaxed", "program": "The DFT code, with our own scripts for the modes and their slopes", "known_error": "In our only test on a metal, Sb, the slope was nearly twice the measured one, while in 14 insulators without moments, half of 62 measured slopes, all under 10 cm⁻¹ per GPa, were met within 0.4."}, "notes": ["A Grüneisen parameter is −d ln ν/d ln V, and a slope is that times the frequency over the bulk modulus, both at zero pressure and 0 K.", "A line whose frequency is imaginary or zero is given no shift.", "In our tests, two codes' Grüneisen parameters differed by up to 0.15 for lines above 170 cm⁻¹, and mostly by up to 0.4 for those from 90 to 150, and none under 90 was compared. For a line near 90 cm⁻¹ that pressure softens fast, they were −5.9 and −4.4.", "A negative frequency is an imaginary one.", "The k-points can move a metal's low modes far: in our tests a denser mesh raised one by half in one metal, and made a large imaginary one real in another.", "Wavevectors q are in the reciprocal axes of the conventional cell."], "caution": "Some of these results are doubtful; see the notes after them.", "structure": {"cell": {"a": 3.91, "c": 36.038}, "sites": [["As", "3a", 0, 0, 0], ["As", "6c", 0, 0, 0.4248], ["Se", "6c", 0, 0, 0.1281], ["Se", "6c", 0, 0, 0.2909]], "relaxed_in": "r²SCAN+rVV10", "starting_structure": "a guess, made by putting other elements into another crystal's structure, and relaxing or resizing it with learned potentials"}, "values": {"highest_mode_slope_cm-1_per_GPa": null, "highest_mode_gruneisen_parameter": null, "least_gruneisen_parameter_of_modes_from_50_cm-1": null, "modes": [{"frequency_cm-1": -92, "symmetry": "Eg", "allowed_in": "Raman", "gruneisen_parameter": null, "slope_cm-1_per_GPa": null, "kinetic_energy_and_motion": "As 59%, Se 41%; stretches As–Se"}, {"frequency_cm-1": 51, "symmetry": "Eg", "allowed_in": "Raman", "gruneisen_parameter": null, "slope_cm-1_per_GPa": null, "kinetic_energy_and_motion": "Se 59%, As 41%"}, {"frequency_cm-1": 52, "symmetry": "Eu", "allowed_in": "infrared", "gruneisen_parameter": null, "slope_cm-1_per_GPa": null, "kinetic_energy_and_motion": "As 68%, Se 32%; stretches As–Se"}, {"frequency_cm-1": 69, "symmetry": "A1g", "allowed_in": "Raman", "gruneisen_parameter": null, "slope_cm-1_per_GPa": null, "kinetic_energy_and_motion": "Se 57%, As 43%"}, {"frequency_cm-1": 74, "symmetry": "Eu", "allowed_in": "infrared", "gruneisen_parameter": null, "slope_cm-1_per_GPa": null, "kinetic_energy_and_motion": "As 69%, Se 31%"}, {"frequency_cm-1": 104, "symmetry": "A2u", "allowed_in": "infrared", "gruneisen_parameter": null, "slope_cm-1_per_GPa": null, "kinetic_energy_and_motion": "Se 60%, As 40%"}, {"frequency_cm-1": 125, "symmetry": "Eu", "allowed_in": "infrared", "gruneisen_parameter": null, "slope_cm-1_per_GPa": null, "kinetic_energy_and_motion": "Se 78%, As 22%; stretches As–Se"}, {"frequency_cm-1": 137, "symmetry": "Eg", "allowed_in": "Raman", "gruneisen_parameter": null, "slope_cm-1_per_GPa": null, "kinetic_energy_and_motion": "Se 100%"}, {"frequency_cm-1": 148, "symmetry": "A2u", "allowed_in": "infrared", "gruneisen_parameter": null, "slope_cm-1_per_GPa": null, "kinetic_energy_and_motion": "As 60%, Se 40%; stretches As–Se"}, {"frequency_cm-1": 171, "symmetry": "A1g", "allowed_in": "Raman", "gruneisen_parameter": null, "slope_cm-1_per_GPa": null, "kinetic_energy_and_motion": "Se 99%"}, {"frequency_cm-1": 197, "symmetry": "A1g", "allowed_in": "Raman", "gruneisen_parameter": null, "slope_cm-1_per_GPa": null, "kinetic_energy_and_motion": "As 55%, Se 45%"}, {"frequency_cm-1": 214, "symmetry": "A2u", "allowed_in": "infrared", "gruneisen_parameter": null, "slope_cm-1_per_GPa": null, "kinetic_energy_and_motion": "As 58%, Se 42%"}], "bulk_modulus_GPa": 34, "percent_change_of_axes_for_1_percent_of_volume": {"a": 0.13, "c": 0.73}}, "ground_state": {"method": "r²SCAN+rVV10", "program": "dft", "energy_above_hull_meV_per_atom": 133, "magnetic_order": "none"}, "notes_on_the_results": {"notes": ["In frozen waves, with the same functional and other k-points, the mode nearest to the one at 92i cm⁻¹ lies at 75i, so that frequency is doubtful.", "If it's really a metal, free electrons largely hide the infrared lines.", "An imaginary frequency means that in r²SCAN+rVV10 the crystal would distort along that vibration. Moving the atoms along the vibration at 92i cm⁻¹ would lower the space group to C2/m, or further, depending on how its components are combined.", "No shift counts as a value, since the structure is unstable as calculated.", "Its harmonic spectrum, by frozen waves, has a mode of 98i cm⁻¹ at q = (1/4, 0, 1), so the crystal may distort at 0 K, and all of this is for the undistorted structure."]}, "run_times": {"this_property": ["r²SCAN+rVV10 relaxation in a fixed cell, 7 runs (7 atoms, 675 k-points): from 4 s (1 step) to 19 s (3 steps) on 16 vCPUs, summing to 87 s.", "r²SCAN+rVV10 finite-difference Γ-point phonons with their ground state, 3 runs (7 atoms, 675 k-points): 63 s to 4.5 min each on 16 vCPUs, summing to 9.6 min.", "Together these used 2.9 vCPU-hours."]}}